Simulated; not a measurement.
{"series": "HfO2 with n Lu on cation sites and n Ta on cation sites, in a cell of 32 formula units, stress-free", "what_changes": "the number n", "about": "These values are gathered from the members' own records, and the series may have further members that aren't given here. A pair of members is compared in the methods that have both. The methods disagree on it if two put it in opposite orders, each by more than any stated margin, and it's otherwise too close to tell if one is within that margin. Signs are counted likewise. A percentage is null where the mean size is within the margin. Agreement between methods doesn't show that they're right.", "quantities": [{"quantity": "the monoclinic (P2₁/c) phase's energy over the polar phase's, in meV per formula unit", "methods_and_checks": ["DFT, from structures that the learned potential PET-MAD proposed. Each semilocal functional has its own relaxations, and any other method is a single point on those of r²SCAN+rVV10. The nearest checks against measurements follow, for r²SCAN+rVV10. The tetragonal phase's energy over the monoclinic's at 0 K, against the heats of that change in hot HfO2 and ZrO2: 28% too high on 2 values (mark 30%); the change is 98% off. This missed our marks. Whether the dopants with which one lab found a high remanent polarisation (Y, La, Sr, Ba, Nd, Sm and Er) favour polar over monoclinic HfO2, at 6.25%, more than those with a low one (Al, Ga, In, Mg, Co and Ni): 42 of 42 pairs go the right way. This met our marks. The order within either group wasn't tested. Which way HfO2's phases move with more Y, Sr, Ba, Mg or Ce, against experiment: 5 of 6 go the right way. This met our marks. The wrong one is Mg's."], "members": [{"member": "n = 0 (Hf32O64)", "r²SCAN+rVV10": -44.2, "r²SCAN": -61.7, "PBEsol": -60.8, "LDA": -49.6, "RPA@r²SCAN": -45.1}, {"member": "n = 1 (Hf30LuTaO64)", "r²SCAN+rVV10": -42.4, "r²SCAN": -59.6, "PBEsol": -59.0, "LDA": -48.0, "HSE06": -66.9}, {"member": "n = 2 (Hf28Lu2Ta2O64)", "r²SCAN+rVV10": -40.0, "r²SCAN": -57.2, "PBEsol": -56.8, "LDA": -45.8, "HSE06": -64.5}, {"member": "n = 4 (Hf24Lu4Ta4O64)", "r²SCAN+rVV10": -31.8, "r²SCAN": -48.3, "PBEsol": -49.0, "LDA": -38.5, "HSE06": -54.9}]}, {"quantity": "the tetragonal (P4₂/nmc) phase's energy over the polar phase's, in meV per formula unit", "methods_and_checks": ["DFT, from structures that the learned potential PET-MAD proposed. Each semilocal functional has its own relaxations, and any other method is a single point on those of r²SCAN+rVV10. The nearest checks against measurements follow, for r²SCAN+rVV10. The tetragonal phase's energy over the monoclinic's at 0 K, against the heats of that change in hot HfO2 and ZrO2: 28% too high on 2 values (mark 30%); the change is 98% off. This missed our marks. Whether the dopants with which one lab found a high remanent polarisation (Y, La, Sr, Ba, Nd, Sm and Er) favour polar over monoclinic HfO2, at 6.25%, more than those with a low one (Al, Ga, In, Mg, Co and Ni): 42 of 42 pairs go the right way. This met our marks. The order within either group wasn't tested. Which way HfO2's phases move with more Y, Sr, Ba, Mg or Ce, against experiment: 5 of 6 go the right way. This met our marks. The wrong one is Mg's."], "members": [{"member": "n = 0 (Hf32O64)", "r²SCAN+rVV10": 81.3, "r²SCAN": 82.7, "PBEsol": 75.3, "LDA": 68.3, "HSE06": 77.2, "RPA@r²SCAN": 74.4}, {"member": "n = 1 (Hf30LuTaO64)", "note": "Its own record lists a doubt. Of the Hf and Zr that could have eight bonds in the tetragonal cell, fewer keep them in r²SCAN (30%) than in r²SCAN+rVV10 (100%). So that cell has distorted there, and part of the difference between the functionals is one of structure.", "r²SCAN+rVV10": 75.4, "PBEsol": 70.2, "HSE06": 70.6}, {"member": "n = 2 (Hf28Lu2Ta2O64)", "note": "Its own record lists a doubt. The cell that is listed as tetragonal is so only on average. It has distorted with the cell's own period, and only 68% of the Hf and Zr that could have eight bonds keep them. An undistorted tetragonal phase would lie higher.", "r²SCAN+rVV10": 65.3, "r²SCAN": 63.9, "PBEsol": 61.4, "LDA": 57.6, "HSE06": 58.1}, {"member": "n = 4 (Hf24Lu4Ta4O64)", "r²SCAN+rVV10": 38.5, "r²SCAN": 38.1, "PBEsol": 37.2, "LDA": 34.4, "HSE06": 31.5}]}, {"quantity": "the polar phase's gap, in eV", "methods_and_checks": ["DFT, from structures that the learned potential PET-MAD proposed. Each semilocal functional has its own relaxations, and any other method is a single point on those of r²SCAN+rVV10. The gap counts a defect's level. The nearest checks against measurements follow. The HSE06 gap, against a film of Hf0.5Zr0.5O2: 6% too high on 1 value (mark 10%). This met our marks."], "members": [{"member": "n = 0 (Hf32O64)", "r²SCAN+rVV10": 4.98, "r²SCAN": 4.98, "PBEsol": 4.38, "LDA": 4.37, "HSE06": 6.14, "G₀W₀@r²SCAN": 6.47}, {"member": "n = 1 (Hf30LuTaO64)", "r²SCAN+rVV10": 4.19, "r²SCAN": 4.21, "PBEsol": 3.71, "LDA": 3.69, "HSE06": 5.36}, {"member": "n = 2 (Hf28Lu2Ta2O64)", "r²SCAN+rVV10": 4.22, "r²SCAN": 4.23, "PBEsol": 3.72, "LDA": 3.71, "HSE06": 5.39}, {"member": "n = 4 (Hf24Lu4Ta4O64)", "r²SCAN+rVV10": 4.01, "r²SCAN": 4.04, "PBEsol": 3.54, "LDA": 3.5, "HSE06": 5.22}], "agreement": {"margin": 0.03, "all methods": {"on_each_member's_sign": {"agree": 4, "disagree": 0}, "on_each_pair's_order": {"agree": 5, "disagree": 0, "too_close_to_tell": 1}}, "r²SCAN against r²SCAN+rVV10": {"on_each_member's_sign": {"agree": 4, "disagree": 0}, "on_each_pair's_order": {"agree": 5, "disagree": 0, "too_close_to_tell": 1}, "mean_difference": 0.015, "mean_absolute_difference_as_percent_of_the_mean_size": 0.3, "mean_absolute_difference_in_changes_between_members_as_percent_of_their_mean_size": 3.4}, "PBEsol against r²SCAN+rVV10": {"on_each_member's_sign": {"agree": 4, "disagree": 0}, "on_each_pair's_order": {"agree": 5, "disagree": 0, "too_close_to_tell": 1}, "mean_difference": -0.513, "mean_absolute_difference_as_percent_of_the_mean_size": 11.8, "mean_absolute_difference_in_changes_between_members_as_percent_of_their_mean_size": 13.9}, "LDA against r²SCAN+rVV10": {"on_each_member's_sign": {"agree": 4, "disagree": 0}, "on_each_pair's_order": {"agree": 5, "disagree": 0, "too_close_to_tell": 1}, "mean_difference": -0.533, "mean_absolute_difference_as_percent_of_the_mean_size": 12.2, "mean_absolute_difference_in_changes_between_members_as_percent_of_their_mean_size": 11.2}, "HSE06 against r²SCAN+rVV10": {"on_each_member's_sign": {"agree": 4, "disagree": 0}, "on_each_pair's_order": {"agree": 5, "disagree": 0, "too_close_to_tell": 1}, "mean_difference": 1.18, "mean_absolute_difference_as_percent_of_the_mean_size": 27.1, "mean_absolute_difference_in_changes_between_members_as_percent_of_their_mean_size": 5.1}}}, {"quantity": "the barrier to uniform reversal by the tetragonal structure, in meV per formula unit", "methods_and_checks": ["DFT, from structures that the learned potential PET-MAD proposed. Each semilocal functional has its own relaxations, and any other method is a single point on those of r²SCAN+rVV10. A barrier is its top over the starting state, so it leaves out the larger climb from any lower structure on the way. Barriers have no measured values. The nearest checks against measurements follow, for r²SCAN+rVV10. The steepest slope of a uniform reversal's energy against its polarisation, on the route where it's least, against the coercive fields along c of (111) HfO2 films with Ce, Y or Zr: 7.7 times as large on 5 values (mark 50%). This missed our marks. Films switch by nuclei and moving walls."], "members": [{"member": "n = 0 (Hf32O64)", "r²SCAN+rVV10": 85.6, "r²SCAN": 84.6, "PBEsol": 79.8, "LDA": 78.9, "HSE06": 80.2, "RPA@r²SCAN": 83.9}, {"member": "n = 1 (Hf30LuTaO64)", "r²SCAN+rVV10": 81.6, "r²SCAN": 86.0, "PBEsol": 76.3, "LDA": 74.6, "HSE06": 75.1}, {"member": "n = 2 (Hf28Lu2Ta2O64)", "r²SCAN+rVV10": 75.6, "r²SCAN": 74.0, "PBEsol": 70.8, "LDA": 70.6, "HSE06": 69.4}, {"member": "n = 4 (Hf24Lu4Ta4O64)", "r²SCAN": 66.9, "PBEsol": 66.2, "LDA": 67.0, "HSE06": 62.7}]}, {"quantity": "the barrier to uniform reversal across the cation planes, in meV per formula unit", "methods_and_checks": ["DFT, from structures that the learned potential PET-MAD proposed. Each semilocal functional has its own relaxations, and any other method is a single point on those of r²SCAN+rVV10. A barrier is its top over the starting state, so it leaves out the larger climb from any lower structure on the way. Barriers have no measured values. The nearest checks against measurements follow, for r²SCAN+rVV10. The steepest slope of a uniform reversal's energy against its polarisation, on the route where it's least, against the coercive fields along c of (111) HfO2 films with Ce, Y or Zr: 7.7 times as large on 5 values (mark 50%). This missed our marks. Films switch by nuclei and moving walls."], "members": [{"member": "n = 0 (Hf32O64)", "r²SCAN+rVV10": 167.7, "r²SCAN": 182.0, "PBEsol": 170.5, "LDA": 166.2, "HSE06": 200.1, "RPA@r²SCAN": 180.2}, {"member": "n = 1 (Hf30LuTaO64)", "note": "Its own record lists a doubt. In PBEsol the band across the cation planes settled on another way than in r²SCAN+rVV10, so its top (165.3 meV per formula unit) isn't counted as this route's barrier.", "r²SCAN+rVV10": 165.8, "r²SCAN": 179.6, "LDA": 161.0, "HSE06": 196.4}, {"member": "n = 2 (Hf28Lu2Ta2O64)", "r²SCAN+rVV10": 162.9, "r²SCAN": 176.0, "PBEsol": 165.1, "LDA": 162.1, "HSE06": 193.4}, {"member": "n = 4 (Hf24Lu4Ta4O64)", "r²SCAN+rVV10": 157.4, "r²SCAN": 169.0, "PBEsol": 158.7, "LDA": 157.5, "HSE06": 185.0}], "agreement": {"margin": 2.0, "all methods": {"on_each_member's_sign": {"agree": 4, "disagree": 0}, "on_each_pair's_order": {"agree": 4, "disagree": 0, "too_close_to_tell": 2}}, "r²SCAN against r²SCAN+rVV10": {"on_each_member's_sign": {"agree": 4, "disagree": 0}, "on_each_pair's_order": {"agree": 5, "disagree": 0, "too_close_to_tell": 1}, "mean_difference": 13.2, "mean_absolute_difference_as_percent_of_the_mean_size": 8.1, "mean_absolute_difference_in_changes_between_members_as_percent_of_their_mean_size": 26.0}, "LDA against r²SCAN+rVV10": {"on_each_member's_sign": {"agree": 4, "disagree": 0}, "on_each_pair's_order": {"agree": 4, "disagree": 0, "too_close_to_tell": 2}, "mean_difference": -1.75, "mean_absolute_difference_as_percent_of_the_mean_size": 1.1, "mean_absolute_difference_in_changes_between_members_as_percent_of_their_mean_size": 45.6}, "HSE06 against r²SCAN+rVV10": {"on_each_member's_sign": {"agree": 4, "disagree": 0}, "on_each_pair's_order": {"agree": 5, "disagree": 0, "too_close_to_tell": 1}, "mean_difference": 30.3, "mean_absolute_difference_as_percent_of_the_mean_size": 18.5, "mean_absolute_difference_in_changes_between_members_as_percent_of_their_mean_size": 42.9}, "PBEsol against r²SCAN+rVV10": {"on_each_member's_sign": {"agree": 3, "disagree": 0}, "on_each_pair's_order": {"agree": 3, "disagree": 0}, "mean_difference": 2.1, "mean_absolute_difference_as_percent_of_the_mean_size": 1.3, "mean_absolute_difference_in_changes_between_members_as_percent_of_their_mean_size": 14.6}}}, {"quantity": "the barrier on the lowest free path found, in meV per formula unit", "methods_and_checks": ["DFT, from structures that the learned potential PET-MAD proposed. Each semilocal functional has its own relaxations, and any other method is a single point on those of r²SCAN+rVV10. A barrier is its top over the starting state, so it leaves out the larger climb from any lower structure on the way. On a free path the rows of atoms needn't reverse in step, so its barrier depends on the cell's size. The main method is r²SCAN+rVV10. The other methods have only the saddle that is highest in the main one. Barriers have no measured values. The nearest checks against measurements follow, for r²SCAN+rVV10. The steepest slope of a uniform reversal's energy against its polarisation, on the route where it's least, against the coercive fields along c of (111) HfO2 films with Ce, Y or Zr: 7.7 times as large on 5 values (mark 50%). This missed our marks. Films switch by nuclei and moving walls."], "members": [{"member": "n = 0 (Hf32O64)", "r²SCAN+rVV10": 60.9, "r²SCAN": 65.4, "PBEsol": 60.0, "LDA": 59.7}, {"member": "n = 1 (Hf30LuTaO64)", "r²SCAN+rVV10": 59.5, "r²SCAN": 63.7, "PBEsol": 58.6, "LDA": 58.6}, {"member": "n = 2 (Hf28Lu2Ta2O64)", "r²SCAN+rVV10": 59.4, "PBEsol": 58.5, "LDA": 57.9}, {"member": "n = 4 (Hf24Lu4Ta4O64)", "r²SCAN+rVV10": 51.2, "PBEsol": 50.9, "LDA": 51.2}]}, {"quantity": "the polarisation that reverses by the tetragonal structure, in μC/cm²", "methods_and_checks": ["DFT, from structures that the learned potential PET-MAD proposed. Each semilocal functional has its own relaxations, and any other method is a single point on those of r²SCAN+rVV10. The nearest checks against measurements follow, for r²SCAN+rVV10. The polarisation by the tetragonal route, against spontaneous ones inferred from Y-doped HfO2 films: 12% off on 3 values (mark 20%). This met our marks. That polarisation, against √3 times the remanent one of (111) HfO2 films with Ce, Y or Zr: 2.1 times as large on 5 values (mark 20%); the changes are 46% off; 2 of 2 go the right way. This missed our marks. A remanent value counts only the part of a film that is polar and switches."], "members": [{"member": "n = 0 (Hf32O64)", "r²SCAN+rVV10": 53.9, "r²SCAN": 52.2, "PBEsol": 54.4, "LDA": 56.9}, {"member": "n = 1 (Hf30LuTaO64)", "r²SCAN+rVV10": 53.9, "r²SCAN": 51.9, "PBEsol": 54.3, "LDA": 56.8}, {"member": "n = 2 (Hf28Lu2Ta2O64)", "r²SCAN+rVV10": 54.0, "r²SCAN": 51.9, "PBEsol": 54.3, "LDA": 56.8}, {"member": "n = 4 (Hf24Lu4Ta4O64)", "r²SCAN+rVV10": 54.1, "r²SCAN": 51.9, "PBEsol": 54.3, "LDA": 56.9}], "agreement": {"margin": 0.3, "all methods": {"on_each_member's_sign": {"agree": 4, "disagree": 0}, "on_each_pair's_order": {"agree": 0, "disagree": 0, "too_close_to_tell": 6}}, "r²SCAN against r²SCAN+rVV10": {"on_each_member's_sign": {"agree": 4, "disagree": 0}, "on_each_pair's_order": {"agree": 0, "disagree": 0, "too_close_to_tell": 6}, "mean_difference": -2.0, "mean_absolute_difference_as_percent_of_the_mean_size": 3.7, "mean_absolute_difference_in_changes_between_members_as_percent_of_their_mean_size": null}, "PBEsol against r²SCAN+rVV10": {"on_each_member's_sign": {"agree": 4, "disagree": 0}, "on_each_pair's_order": {"agree": 0, "disagree": 0, "too_close_to_tell": 6}, "mean_difference": 0.35, "mean_absolute_difference_as_percent_of_the_mean_size": 0.6, "mean_absolute_difference_in_changes_between_members_as_percent_of_their_mean_size": null}, "LDA against r²SCAN+rVV10": {"on_each_member's_sign": {"agree": 4, "disagree": 0}, "on_each_pair's_order": {"agree": 0, "disagree": 0, "too_close_to_tell": 6}, "mean_difference": 2.87, "mean_absolute_difference_as_percent_of_the_mean_size": 5.3, "mean_absolute_difference_in_changes_between_members_as_percent_of_their_mean_size": null}}}, {"quantity": "the polarisation that reverses across the cation planes, in μC/cm²", "methods_and_checks": ["DFT, from structures that the learned potential PET-MAD proposed. Each semilocal functional has its own relaxations, and any other method is a single point on those of r²SCAN+rVV10. The nearest checks against measurements follow, for r²SCAN+rVV10. The polarisation by the tetragonal route, against spontaneous ones inferred from Y-doped HfO2 films: 12% off on 3 values (mark 20%). This met our marks. That polarisation, against √3 times the remanent one of (111) HfO2 films with Ce, Y or Zr: 2.1 times as large on 5 values (mark 20%); the changes are 46% off; 2 of 2 go the right way. This missed our marks. A remanent value counts only the part of a film that is polar and switches."], "members": [{"member": "n = 0 (Hf32O64)", "r²SCAN+rVV10": 68.2, "PBEsol": 67.7, "LDA": 67.4}, {"member": "n = 1 (Hf30LuTaO64)", "r²SCAN+rVV10": 68.2, "r²SCAN": 69.4, "PBEsol": 67.8, "LDA": 67.4}, {"member": "n = 2 (Hf28Lu2Ta2O64)", "r²SCAN+rVV10": 68.0, "r²SCAN": 69.2, "PBEsol": 67.7, "LDA": 67.3}, {"member": "n = 4 (Hf24Lu4Ta4O64)", "r²SCAN+rVV10": 67.8, "r²SCAN": 69.2, "PBEsol": 67.5, "LDA": 67.1}]}]}